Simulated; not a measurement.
{"formula": "ZrCoP", "space_group": "P2_1/m", "property": "band gap", "method": {"name": "HSE06, without phonons or spin–orbit coupling", "program": "dft", "known_error": "In our tests HSE06 closed several narrow gaps, of up to 0.3 eV, and an optical one of 0.75 eV. A zero can also be false where the real crystal has a lower symmetry."}, "notes": ["The remaining notes are on the crystal's structure and ground state.", "r²SCAN puts the magnetic metals Cr, Fe and Co too low in energy beside many of their compounds, so one that has been made can seem unstable, most of all where that element is among its competing phases."], "caution": "The crystal's structure or ground state is in some doubt; see the notes after the results.", "values": {"band_gap_eV": 0.0}, "structure": {"cell": {"a": 6.236, "b": 3.706, "c": 10.763, "beta": 90.09}, "sites": [["Zr", "2e", 0.0185, 0.25, 0.1228], ["Zr", "2e", 0.1558, 0.25, 0.4234], ["Zr", "2e", 0.5204, 0.25, 0.2057], ["Co", "2e", 0.143, 0.25, 0.7048], ["Co", "2e", 0.5058, 0.25, 0.5893], ["Co", "2e", 0.64, 0.25, 0.9595], ["P", "2e", 0.2748, 0.25, 0.9266], ["P", "2e", 0.7229, 0.25, 0.4137], ["P", "2e", 0.7732, 0.25, 0.7482]], "relaxed_in": "r²SCAN", "starting_structure": "a calculated one from the Alexandria database"}, "ground_state": {"method": "r²SCAN", "program": "dft", "energy_above_hull_meV_per_atom": 39, "band_gap_eV": 0.0, "magnetic_order": "none"}, "notes_on_the_results": {"notes": ["The remaining notes are on the crystal's structure and ground state.", "The crystal lies 39 meV per atom above another structure of this formula, one from the Materials Project in space group Pnma."]}, "run_times": {"this_property": ["HSE06 single point with band energies (18 atoms, 72 k-points, bands at 8 k-points): 31 s on 16 vCPUs (AMD EPYC)."]}}